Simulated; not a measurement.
{"formula": "SrCaMgAsP", "space_group": "Cmc2_1", "property": "Seebeck coefficient against doping and temperature", "of": {"carriers": "electrons"}, "method": {"name": "Boltzmann equation at a constant relaxation time, on HSE06's bands with spin–orbit coupling, as our own script fitted them to its levels and r²SCAN's", "program": "The DFT code and BoltzTraP2 26.3.1", "known_error": "In our only tests with gaps over 1 eV in r²SCAN, on three oxides and TiCoSb, whose gaps reach 2.2 eV, it fell short of all 14 measured coefficients, typically by a third. Our checks add no k-points between the lines that a note describes, so a value can occasionally be off by several times what they show, above all where many bands cross near an edge, as in a supercell."}, "notes": ["Each mass is that of one parabolic band with as many electrons and the same conductivity or Seebeck coefficient.", "The values without an axis are for grains of all orientations side by side.", "While one sign of carrier conducts, the coefficient depends on how the relaxation time changes with energy, and not on its length. The second set of values has scattering in proportion to the density of states, which in doped crystals missed measurements by more, nearly always falling short, and sometimes had the wrong sign.", "Doping only moves the Fermi level in the static crystal's bands, which is crude at 10²¹ per cm³. Phonon drag and polarons are left out, and whether the crystal can be so doped or so heated isn't calculated.", "The remaining notes are on the crystal's structure and ground state.", "The gap in r²SCAN+rVV10 is typically 20 to 30% too narrow, by our tests."], "caution": "Some of these results are doubtful; see the notes after them.", "structure": {"cell": {"a": 4.305, "b": 16.632, "c": 7.163}, "sites": [["Sr", "4a", 0, 0.2038, 0], ["Ca", "4a", 0, 0.0328, 0.3295], ["Mg", "4a", 0, 0.4041, 0.1667], ["As", "4a", 0, 0.4405, 0.5368], ["P", "4a", 0, 0.168, 0.5753]], "relaxed_in": "r²SCAN+rVV10", "starting_structure": "a calculated one from the Open Quantum Materials Database"}, "values": {"net_doping_per_cm3": [1e+18, 1e+19, 1e+20, 1e+21], "seebeck_coefficient_microvolt_per_K": {"300 K": [-396, -206, -64, null], "600 K": [-486, -291, -120, -55], "900 K": [-546, -350, -171, -78]}, "seebeck_coefficient_with_scattering_by_density_of_states_microvolt_per_K": {"300 K": [-350, -164, -35, null], "600 K": [-434, -240, -72, 22], "900 K": [-483, -287, -104, 18]}, "seebeck_coefficient_by_axis_microvolt_per_K": {"a": {"300 K": [-396, -206, -64, null], "600 K": [-486, -291, -120, -51], "900 K": [-545, -349, -169, -71]}, "b": {"300 K": [-396, -205, -63, null], "600 K": [-485, -289, -117, -10], "900 K": [-538, -341, -158, -38]}, "c": {"300 K": [-395, -205, -64, null], "600 K": [-488, -293, -125, -83], "900 K": [-557, -361, -189, -115]}}, "conductivity_over_relaxation_time_1e18_per_ohm_m_s": {"300 K": [0.08, 0.79, 7.3, null], "600 K": [0.076, 0.75, 7.0, 43], "900 K": [0.07, 0.69, 6.4, 40]}, "conductivity_over_relaxation_time_by_axis_1e18_per_ohm_m_s": {"a": {"300 K": [0.17, 1.7, 16, null], "600 K": [0.16, 1.6, 15, 88], "900 K": [0.15, 1.5, 14, 83]}, "b": {"300 K": [0.032, 0.32, 2.9, null], "600 K": [0.03, 0.3, 2.7, 11], "900 K": [0.027, 0.27, 2.4, 10]}, "c": {"300 K": [0.037, 0.36, 3.3, null], "600 K": [0.035, 0.34, 3.2, 28], "900 K": [0.033, 0.32, 3.1, 28]}}, "undoped_seebeck_coefficient_microvolt_per_K": {"900 K": -400}, "undoped_seebeck_coefficient_with_scattering_by_density_of_states_microvolt_per_K": {"900 K": -740}, "undoped_seebeck_coefficient_by_axis_microvolt_per_K": {"a": {"900 K": -770}, "b": {"900 K": -459}, "c": {"900 K": 353}}, "undoped_conductivity_over_relaxation_time_1e18_per_ohm_m_s": {"900 K": 0.00011}, "undoped_conductivity_over_relaxation_time_by_axis_1e18_per_ohm_m_s": {"a": {"900 K": 0.0002}, "b": {"900 K": 4.3e-05}, "c": {"900 K": 0.0001}}, "undoped_carriers_of_each_sign_per_cm3": {"900 K": 1100000000000000.0}, "fermi_level_above_the_conduction_band_bottom_eV": {"300 K": [-0.05, 0.02, 0.16, null], "600 K": [-0.16, -0.04, 0.14, 0.49], "900 K": [-0.3, -0.11, 0.11, 0.47]}, "conductivity_mass_in_electron_masses": {"300 K": [0.35, 0.35, 0.39, null], "600 K": [0.37, 0.38, 0.4, 0.66], "900 K": [0.4, 0.41, 0.44, 0.7]}, "seebeck_mass_in_electron_masses": {"300 K": [0.47, 0.47, 0.47, null], "600 K": [0.47, 0.47, 0.49, 0.92], "900 K": [0.5, 0.5, 0.53, 0.91]}, "highest_power_factor_over_relaxation_time_1e10_W_per_m_K2_s": {"300 K": 3.9, "600 K": 13, "900 K": 25}, "doping_at_that_power_factor_per_cm3": {"300 K": 8e+20, "600 K": 1e+21, "900 K": 1e+21}, "seebeck_coefficient_at_that_power_factor_microvolt_per_K": {"300 K": -31, "600 K": -55, "900 K": -78}, "with_a_coefficient_of_at_least_100_microvolt_per_K": {"highest_power_factor_over_relaxation_time_1e10_W_per_m_K2_s": {"300 K": 3.8, "600 K": 10, "900 K": 22}, "doping_at_that_power_factor_per_cm3": {"300 K": 3e+19, "600 K": 8e+19, "900 K": 4e+20}, "seebeck_coefficient_at_that_power_factor_microvolt_per_K": {"300 K": -134, "600 K": -137, "900 K": -101}}, "gap_of_these_bands_eV": 1.72}, "ground_state": {"method": "r²SCAN+rVV10", "program": "dft", "energy_above_hull_meV_per_atom": 1, "magnetic_order": "none"}, "notes_on_the_results": {"notes": ["The bands are r²SCAN's, corrected by a fit to HSE06's own levels at 42 k-points. Near the edges the fit misses a point that is left out of it by about 2 meV, on average.", "The bands have a gap of 1.72 eV, against a gap of 1.45 eV in r²SCAN with spin–orbit coupling.", "Within 0.3 eV of their bottom, the conduction bands have minima at the zone-boundary point k = (0, 1, 0) (one valley). Here k is in the reciprocal axes of the conventional cell. Valleys with a barrier of under 15 meV between them count as one. Where two bands cross, the interpolation can make the crossing look like a valley.", "The sums count the calculated bands' states within 1.2 eV of the band edges, with BoltzTraP2's limit on the Fermi function's argument (fd._FD_XMAX) set to 60. For the second set, our script finds the mean squared velocity at each energy in bins of 0.005 meV, on up to eight randomly shifted k-meshes.", "BoltzTraP2 interpolated the bands from 351 k-points that symmetry leaves distinct, and misses further points near the edges by about 2 meV. The crystal's lattice planes lie up to 8.3 Å apart, so each k-point near a band edge was put on a line of 12 across the zone, at right angles to those planes. As a check, the sums were repeated with lines of half as many, and with a Fourier series that is smoother from one line to the next, each time with other random shifts. That changes the given tables of Seebeck coefficients and conductivities by 2% or less, with a coefficient's size taken as at least 86 μV/K and at most 500.", "The undoped values hang on the gap, and the coefficient above all on the assumption that electrons and holes have the same relaxation time. At 900 K they hold only for a perfect crystal, since a real one's defects can outnumber so few carriers. At 300 and 600 K so few carriers cross the gap that they aren't given.", "A null Seebeck coefficient at one doping is where the Fermi level would lie over 0.5 eV beyond the gap, which wasn't calculated.", "The highest power factor is sought among the dopings of 10¹⁷ to 10²¹ per cm³ that give the coefficient the carriers' own sign, and leave the Fermi level within 0.5 eV of the gap. At 900 K it is still rising at one of those limits. At 300, 600 and 900 K its coefficient is under 100 μV/K in size, so the carriers' own conduction of heat would leave a poor thermoelectric."]}, "run_times": {"this_property": ["r²SCAN single point, 2 runs (10 atoms): 16 s (48 k-points) and 21 s (162 k-points) on 4 vCPUs (AMD EPYC).", "r²SCAN single point with band energies, 2 runs (10 atoms, 48 k-points): 20 s (bands at 8 k-points) and 29 s (bands at 67 k-points) on 4 vCPUs (AMD EPYC).", "r²SCAN+SOC single point with band energies, 5 runs (10 atoms, 48 k-points): from 20 s (bands at 12 k-points) to 48 s (bands at 99 k-points) on 16 vCPUs (Intel Xeon), summing to 2.5 min.", "Gaussian-process model of a hybrid's correction to the bands, 3 runs: 1 to 2 s each on 4 vCPUs, summing to 4 s.", "HSE06+SOC single point with band energies, 3 runs (10 atoms, 36 k-points, light settings): from 2.8 min (bands at 9 k-points) to 4.3 min (bands at 12 k-points) on 16 vCPUs (Intel Xeon), summing to 10 min.", "r²SCAN+SOC single point with band energies, 2 runs (10 atoms, 48 k-points, bands at 87 k-points): 83 s each on 16 vCPUs (Intel Xeon).", "BoltzTraP2, band interpolation and Boltzmann transport, 3 runs (10 atoms, 16 bands): from 16 s to 18 s (both of those: 351 irreducible k-points) on 4 vCPUs (AMD EPYC), summing to 51 s.", "BoltzTraP2, band interpolation and search for valleys (10 atoms, 16 bands, 183 irreducible k-points): 4 s on 4 vCPUs (AMD EPYC).", "Together these used 4.3 vCPU-hours."]}}